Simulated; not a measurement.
{"formula": "Ga7AlAs8", "space_group": "F-43m", "property": "a dopant's or impurity's charge states, levels and formation energy", "of": {"defect": "Sc on Ga's site", "site": ["Ga", "24g", 0.0002, 0.25, 0.25]}, "series": ["Guests on Ga's site in Ga7AlAs8 (F-43m)", "Sc on Ga's site in different crystals"], "results": {"r²SCAN": {"method": {"name": "r²SCAN supercell at one k-point, searched from several starting structures in PBEsol, corrected for its size, and set against HSE06's band edges, with the energies of the states that are stable or nearly so from a larger supercell of 128 atoms at four k-points", "program": "VASP 6.6.1 for the supercells and the alignment of the band edges, and our DFT code for the host's permittivities, gap in HSE06 and competing phases, with our own scripts for the search, the relaxations and the size correction", "known_error": "As it's run here, against 16 measured levels of s and p elements on a site (12 in Si or Ge), this method was 0.09 eV off on average, or 7% of the gap (34% at worst), where guessing mid-gap is 31% off. That passed our mark. It gave no value for 2 more. The tests of the method as it's run here weren't blind: the calculation, and our rules for which values count, were refined after results on those cases had been seen, though nothing was fitted to them. Formation energies were checked only for 8 interstitial 3d metals in Si, and were 0.43 eV (16%) from measured ones on average, and mostly too low.", "formation_energies": "They are VASP's, all lowered by 0.03 eV, which is our DFT code's difference from it on single points at a charge of 0, each with its own elements. That is because VASP's PAW files here are lighter."}, "values": {"host_band_gap_in_HSE06_eV": 1.48, "stable_charges": [0], "transition_levels": [], "formation_energy_with_fermi_level_at_valence_band_top_eV": {"0": 1.61}, "formation_energy_with_fermi_level_in_mid_gap_eV": 1.61, "growth_for_these_energies": {"favours_the_defect": "most", "chemical_potentials_from_elements_at_0_K_eV": {"Sc": -3.19, "Ga": -0.9}, "in_equilibrium_with": ["solid GaAs from the Materials Project", "solid ScAs from the Materials Project"]}}, "bader_charges": {"method": "Bader's partition of r²SCAN's density in our DFT code, on VASP's structures and spins, in units of e. They are usually much smaller than formal charges.", "by_the_cell's_charge": {"0": {"guest": 1.67, "atom_that_it_replaces": 0.77, "nearest_neighbours": [{"element": "As", "count": 4, "mean_charge": -1.19, "in_the_perfect_crystal": -0.94}]}}}, "second_code": {"method": "Our DFT code repeated the stable states in r²SCAN as single points on VASP's structures and spins, with its own PAW files and its own energies of the elements. It then searched each for a lower electronic state, with the spin free and the atoms held. The structures, the band edges, any change in a larger supercell and any hydrogen-like estimate are taken from the first calculation, so those aren't checked.", "formation_energy_from_the_elements_in_mid_gap": {"VASP_eV": -0.65, "dft_eV": -0.67, "difference_as_percent": -4.2}, "search_by_charge": {"0": "It found no state more than 0.05 eV lower."}}}, "HSE06": {"method": {"name": "HSE06 supercell at one k-point, with the atoms relaxed from where r²SCAN left them after a search in PBEsol, and corrected for its size, with r²SCAN's changes of energy in a larger supercell of 128 atoms at four k-points", "program": "Our DFT code, after the semilocal runs in VASP 6.6.1, with our own scripts for the search, the relaxations and the size correction", "known_error": "As it's run here, against 18 measured levels of s and p elements on a site (13 in Si or Ge), this method was 0.08 eV off on average, or 9% of the gap (36% at worst), and mostly too high, where guessing mid-gap is 32% off. That passed our mark. The tests of the method as it's run here weren't blind: the calculation, and our rules for which values count, were refined after results on those cases had been seen, though nothing was fitted to them."}, "values": {"host_band_gap_eV": 1.48, "stable_charges": [0], "transition_levels": []}}, "DD-RSH-CAM": {"method": {"name": "DD-RSH-CAM supercell at one k-point, with the atoms relaxed from where r²SCAN left them after a search in PBEsol, and corrected for its size, with r²SCAN's changes of energy in a larger supercell of 128 atoms at four k-points", "program": "Our DFT code, after the semilocal runs in VASP 6.6.1, with our own scripts for the search, the relaxations and the size correction", "known_error": "As it's run here, against 16 measured levels of s and p elements on a site (13 in Si or Ge), this method was 0.10 eV off on average, or 10% of the gap (42% at worst), and mostly too high, where guessing mid-gap is 31% off. That passed our mark. It gave no value for 2 more. The tests of the method as it's run here weren't blind: the calculation, and our rules for which values count, were refined after results on those cases had been seen, though nothing was fitted to them."}, "values": {"host_band_gap_eV": 1.71, "stable_charges": [0], "transition_levels": []}}}, "agreement": "The functionals r²SCAN, HSE06 and DD-RSH-CAM agree that this defect stays neutral, with no donor or acceptor level. These results aren't independent: the hybrids start from r²SCAN's structures and spins, or from each other's, and try no other charge, and r²SCAN takes HSE06's band edges.", "formation_energy_from_the_elements_in_mid_gap": {"about": "The guest comes from its element at 0 K, and any atom that it replaces returns to its own, so no compound limits their chemical potentials. The Fermi level is in the middle of HSE06's gap, and each method has its own lowest charge there. The elements have r²SCAN's structures and magnetic orders in each method, but for weak moments and moves worth under 0.05 eV, and any change that r²SCAN found in a larger supercell is added in each. Unless it's noted otherwise, the r²SCAN and rev-vdW-DF2 values are VASP's, shifted by our DFT code's difference from it on single points in r²SCAN. The HSE06 value comes from the same code and supercells as its levels, with no dispersion forces. The rev-vdW-DF2 value comes from single points in VASP on r²SCAN's structures and spins, at each charge within 0.5 eV of the lowest in r²SCAN. HSE06's and rev-vdW-DF2's formation energies haven't been checked against measurements. HSE06's value rests on elemental Sc, and a hybrid is poorly suited to a metal with partly filled d bands.", "r²SCAN": {"program": "VASP, shifted towards our DFT code", "charge": 0, "energy_eV": -0.67}, "HSE06": {"program": "our DFT code", "charge": 0, "energy_eV": -0.61, "by_charge_with_fermi_level_at_valence_band_top_eV": {"0": -0.61}}, "rev-vdW-DF2": {"program": "VASP, shifted towards our DFT code", "charge": 0, "energy_eV": -0.44}, "agreement": {"on_the_sign": "they agree", "spread_eV": 0.23, "spread_as_percent_of_the_mean_size": 40}}, "explaining_quantities": {"about": "These are for the first supercell, and the charges that came out stable, except those whose energy is only an estimate. Each functional relaxes from the last one's structure, and stops once it's predicted to gain under 8 meV more (16 in r²SCAN, after its first step), so distances may be a few hundredths of an Å off its own minimum, or still the last one's. One k-point can split bonds that should be equal, by as much as 6% for a soft centre in a narrow gap, and so a splitting of that size doesn't show a real distortion. A guest's move off its site may be false too. Orbitals are Kohn–Sham ones at the supercell's one k-point, which misses the band edges, and count from that functional's own valence-band top with no correction for the cell's charge, so they aren't transition levels. The nearest atoms needn't all be bonded.", "host_band_edges_on_r²SCAN's_structure_with_the_mean_potentials_aligned": {"r²SCAN": {"valence_band_top_eV": 0.0, "conduction_band_bottom_eV": 1.06}, "HSE06": {"valence_band_top_eV": -0.17, "conduction_band_bottom_eV": 1.31}}, "host_static_permittivity_in_r²SCAN_principal_values": [13.1, 13.1, 13.1], "r²SCAN": {"moments_and_shares": "within VASP's atomic spheres", "nearest_atoms_of_the_replaced_atom_Å": {"As": [2.45, 2.46, 2.46, 2.46]}, "by_charge": {"0": {"nearest_atoms_Å": {"As": [2.59, 2.59, 2.59, 2.61]}, "guest_off_its_site_Å": 0.08, "largest_move_of_a_host_atom_Å": 0.17, "the_cell's_moment_μB": 0, "highest_filled_orbital": {"eV": -0.25, "percent_on_the_guest": 4}, "lowest_empty_orbital": {"eV": 1.59, "percent_on_the_guest": 6}}}}, "HSE06": {"moments_and_shares": "Hirshfeld's and Voronoi's, in our DFT code", "nearest_atoms_of_the_replaced_atom_Å": {"As": [2.45, 2.46, 2.46, 2.46]}, "by_charge": {"0": {"nearest_atoms_Å": {"As": [2.58, 2.58, 2.58, 2.6]}, "guest_off_its_site_Å": 0.07, "largest_move_of_a_host_atom_Å": 0.16, "the_cell's_moment_μB": 0, "highest_filled_orbital": {"eV": -0.28, "percent_on_the_guest": 2}, "lowest_empty_orbital": {"eV": 2.0, "percent_on_the_guest": 4}}}}, "DD-RSH-CAM": {"moments_and_shares": "Hirshfeld's and Voronoi's, in our DFT code", "nearest_atoms_of_the_replaced_atom_Å": {"As": [2.46, 2.46, 2.46, 2.46]}, "by_charge": {"0": {"nearest_atoms_Å": {"As": [2.57, 2.57, 2.57, 2.59]}, "guest_off_its_site_Å": 0.07, "largest_move_of_a_host_atom_Å": 0.15, "the_cell's_moment_μB": 0, "highest_filled_orbital": {"eV": -0.28, "percent_on_the_guest": 2}, "lowest_empty_orbital": {"eV": 2.11, "percent_on_the_guest": 4}}}}}, "structure": {"host": {"relaxed_in": "r²SCAN", "relaxed_by": "our DFT code", "cell": {"a": 11.34}, "sites": [["Ga", "4a", 0, 0, 0], ["Ga", "24g", 0.0002, 0.25, 0.25], ["Al", "4b", 0.5, 0.5, 0.5], ["As", "16e", 0.3751, 0.3751, 0.3751], ["As", "16e", 0.875, 0.875, 0.875]], "starting_structure": "an ordered model of a disordered alloy, made by putting other elements into a structure from the Materials Project or the Crystallography Open Database and relaxing it with the learned potential PET-OMat"}, "defect_in_r²SCAN": {"supercell_vectors_Å": [[0.0, 11.34, 0.0], [-11.34, 0.0, 0.0], [0.0, 0.0, 11.34]], "the_16_nearest_atoms_from_the_guest_by_charge_Å": {"0": [["As", 1.55, -1.47, 1.47], ["As", -1.47, -1.44, -1.57], ["As", -1.47, 1.58, 1.44], ["As", 1.49, 1.52, -1.52], ["Ga", -2.83, -2.81, -0.07], ["Ga", -2.83, 0.07, 2.81], ["Al", 0.05, -2.82, 2.82], ["Ga", 2.91, -2.81, -0.05], ["Ga", 2.91, 0.05, 2.81], ["Ga", 0.03, -2.81, -2.92], ["Ga", 0.03, 2.92, 2.81], ["Ga", -2.83, 2.93, -0.05], ["Ga", -2.83, 0.05, -2.93], ["Ga", 2.88, 0.06, -2.9], ["Ga", 2.88, 2.9, -0.06], ["Al", 0.04, 2.89, -2.89]]}}}, "notes": {"on all the methods": ["Charges from +2 to −2 were calculated, in a supercell of 64 atoms whose images lie 11.3 Å apart. There, at one mean-value k-point, away from Γ, VASP relaxed 39 defect structures with PBEsol, and then, with r²SCAN, the best at each charge that the defect held. A relaxation stops, often at its first step in the second functional, once it is predicted to gain under 4 meV more in the first or 8 meV in the second (16 after its first step), and that gain is counted. One that runs out of steps may have up to 50 meV left. The size correction (after Kumagai and Oba) uses a static permittivity of 13.1. Of the structures in PBEsol, 4 began from random distortions on the reported site, at a charge of 0. Where PBEsol left other forms near the best there, the lowest few were relaxed in r²SCAN too. That stage found no clearly lower state that is counted. Each of two sites of Ga had its own search through the charges. The numbers here are for the site Ga2, on which the defect costs least in r²SCAN, to within 0.1 eV, in mid-gap.", "The levels on the other site are only for information, and are from r²SCAN's energies in the first supercell, counted from HSE06's valence-band top. On Ga1 it costs 0.04 eV more in mid-gap, and has no level in the gap.", "An electron that might trap itself beside it wasn't sought.", "Only the nearest neighbours are listed, so longer bonds may be left out.", "An element's sites are numbered in the order in which the structure lists them.", "Every value leaves out spin–orbit coupling, which in r²SCAN narrows the host's gap by 0.10 eV (10%).", "The host was relaxed with its symmetry kept. On a coarser k-mesh that both codes took, VASP's gap with the supercell's PAW files differs from our DFT code's in HSE06 by −0.015 eV (−1.0%), and in DD-RSH-CAM by −0.066 eV (−3.8%). The conduction-band bottom is set by our DFT code's gap, so depths below it from VASP's cells would change by as much against VASP's own.", "DD-RSH-CAM's share of exact exchange comes from the electronic permittivity in r²SCAN, and wasn't made self-consistent. Fitted to the screening in the random-phase approximation on r²SCAN's bands, its inverse range is 1.20 Å⁻¹.", "The search can still miss a lower structure. In 91 settled defects of a random sample, twelve further random starting structures at each charge that they held lowered the least energy at some Fermi level by over 0.1 eV in 11, in r²SCAN's first supercell. The median of those falls was 0.4 eV (17% of the gap), and the largest 1.9 eV. Counting unstable charges too, 27 of 424 states fell by over 0.1 eV. This record's values include no such further random structures.", "To scale any error here, 0.1 eV is 6.7% of this crystal's gap in HSE06. The tests and other runs of ours that the methods' notes cite mostly used earlier builds of the programs."], "on r²SCAN": ["Aligned by the mean electrostatic potential, HSE06's valence-band top lies 0.17 eV below r²SCAN's, and its conduction-band bottom 0.25 eV above r²SCAN's, whose gap is 1.06 eV with the supercell's settings. Unless it is said below, a deep level stays put while those edges move, so its depth changes by that edge's shift.", "With r²SCAN, VASP also relaxed the states that are stable or nearly so in a larger supercell, of 128 atoms whose images lie 16.0 Å apart, and corrected them likewise. That changed their energies by +0.03 eV at 0. In that cell they and the perfect crystal were last relaxed with four k-points in place of one, which by itself changed their energies by up to 0.02 eV. The results include those changes, while the structures are the first cell's. Any other charge takes the change of the nearest one that was repeated. Counting from the valence-band top, the first cell alone gave no level in the gap.", "The defect is neutral at every Fermi level, with no level in the gap.", "At a charge of 0, it has 4 As at 2.59 to 2.61 Å, where Ga had 4 As at 2.46 Å.", "These energies put the crystal 2 meV per atom above its competing phases of other formulas, which is within the functional's error, so it is taken as level with them, which narrows the chemical potentials' range or fixes them.", "Where Sc has a partly filled d or f shell, its levels are less sure, since r²SCAN misplaces such a shell.", "The chemical potentials rest on energies at 0 K in r²SCAN, by our DFT code, of the elements, the host and any competing phases, each relaxed within its symmetry and searched for lower magnetic states in small cells. Those phases were picked from lists of known and predicted crystals by earlier calculations and learned potentials' estimates, so one may have been missed. Unmeasured cells that seem to be only the host with a little of the guest weren't counted.", "The formation energy depends only on the difference between the two chemical potentials, and other pairs may give the same."], "on HSE06": ["Our DFT code then relaxed the perfect cell and one of the defect's structures in HSE06, on the same lattice. The perfect cell's atoms hardly moved. The valence-band top and the gap of 1.48 eV are HSE06's by our DFT code for the crystal's own cell, whose atoms were relaxed likewise, but on a k-mesh and with its symmetry kept. That hardly changed the gap.", "At each structure's end our DFT code searched for a lower electronic state, with the net spin free. The atoms were held in that search, so it can miss a state that is lower only once they have moved. For the states that count it found none more than 0.03 eV lower.", "With r²SCAN, VASP also relaxed the states that are stable or nearly so in a larger supercell, of 128 atoms whose images lie 16.0 Å apart, and corrected them likewise. That changed their energies by +0.03 eV at 0. In that cell they and the perfect crystal were last relaxed with four k-points in place of one, which by itself changed their energies by up to 0.02 eV. HSE06 wasn't run in that cell, and its energies at those charges are given the same changes. Any other charge takes the change of the nearest one that was repeated.", "The defect is neutral at every Fermi level, with no level found in the gap. No positive state was found to be stable in the gap. No negative state was found to be stable in the gap.", "Counting from the valence-band top, the study from r²SCAN's energies, in the same gap, has no level in the gap.", "At a charge of 0, it has 4 As at 2.58 Å, where Ga had 4 As at 2.46 Å.", "The defect's own relaxation in HSE06 gained 0.00 eV at 0.", "Where Sc has a partly filled d or f shell, its levels are less sure, since its starting structures and spins come from semilocal functionals, and a hybrid too can misplace such a shell."], "on DD-RSH-CAM": ["Our DFT code then relaxed the perfect cell and one of the defect's structures in DD-RSH-CAM, on the same lattice. The perfect cell's atoms moved by up to 0.01 Å, which gained 0.00 eV, and the defect's structures were given the same moves beforehand. The valence-band top and the gap of 1.71 eV are DD-RSH-CAM's by our DFT code for the crystal's own cell, whose atoms were relaxed likewise, but on a k-mesh and with its symmetry kept. That hardly changed the gap. DD-RSH-CAM's share of exact exchange falls from 100% at short range to 9% at long range, which is the inverse of the crystal's electronic permittivity, and is half way between at 0.4 Å.", "At each structure's end our DFT code searched for a lower electronic state, with the net spin free. The atoms were held in that search, so it can miss a state that is lower only once they have moved. For the states that count it found none more than 0.03 eV lower.", "With r²SCAN, VASP also relaxed the states that are stable or nearly so in a larger supercell, of 128 atoms whose images lie 16.0 Å apart, and corrected them likewise. That changed their energies by +0.03 eV at 0. In that cell they and the perfect crystal were last relaxed with four k-points in place of one, which by itself changed their energies by up to 0.02 eV. DD-RSH-CAM wasn't run in that cell, and its energies at those charges are given the same changes. Any other charge takes the change of the nearest one that was repeated.", "The defect is neutral at every Fermi level, with no level found in the gap. No positive state was found to be stable in the gap. No negative state was found to be stable in the gap.", "Counting from the valence-band top, the study from r²SCAN's energies, in HSE06's gap of 1.5 eV, has no level in the gap.", "At a charge of 0, it has 4 As at 2.57 Å, where Ga had 4 As at 2.46 Å.", "The defect's own relaxation in DD-RSH-CAM gained 0.01 eV at 0.", "Where Sc has a partly filled d or f shell, its levels are less sure, since its starting structures and spins come from semilocal functionals, and a hybrid too can misplace such a shell."]}, "run_times": ["HSE06 single point, with a search for lower states, in our DFT code (64 atoms): 180 s on 8 vCPUs (AMD EPYC).", "HSE06 relaxation, with a search for lower states, in our DFT code, 2 runs (64 atoms): 117 to 364 s each on 8 vCPUs (AMD EPYC, Intel Xeon).", "HSE06 band edges of the host in our DFT code, 2 runs (16 atoms): 17 to 40 s each on 16 vCPUs (AMD EPYC, Intel Xeon).", "HSE06 relaxation of the host's own cell in our DFT code (16 atoms): 37 s on 16 vCPUs (Intel Xeon).", "DD-RSH-CAM single point, with a search for lower states, in our DFT code (64 atoms): 259 s on 8 vCPUs (AMD EPYC).", "DD-RSH-CAM relaxation, with a search for lower states, in our DFT code, 2 runs (64 atoms): 169 to 448 s each on 8 vCPUs (AMD EPYC).", "DD-RSH-CAM band edges of the host in our DFT code (16 atoms): 20 s on 16 vCPUs (AMD EPYC).", "DD-RSH-CAM relaxation of the host's own cell in our DFT code (16 atoms): 61 s on 8 vCPUs (AMD EPYC).", "DD-RSH-CAM band edges of the host in our DFT code (16 atoms): 48 s on 8 vCPUs (AMD EPYC).", "HSE06 single point of a reference in our DFT code, 2 runs (2 to 4 atoms): 18 to 23 s each on 8 vCPUs (AMD EPYC).", "r²SCAN single point, with a search for lower states, in our DFT code, 2 runs (64 atoms): 52 to 60 s each on 8 vCPUs (AMD EPYC).", "r²SCAN single point of a reference in our DFT code, 2 runs (2 to 4 atoms): 4 to 13 s each on 8 vCPUs (AMD EPYC)."]}